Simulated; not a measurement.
{"material": "amorphous Si₆₇Zn₂₇Sr₆ oxide", "family": "silicate glasses and oxynitrides", "design": {"base": "Si", "second": "Zn", "second_percent": 27, "third": "Sr", "third_percent": 6, "fourth": null, "fourth_percent": 0, "nitrogen": 0}, "nominal_atomic_percent": {"O": 62.55, "Si": 25.09, "Sr": 2.25, "Zn": 10.11}, "method": "One cell of this glass, which learned potentials quenched from the melt and DFT then relaxed. One cell's values scatter about the glass's. Springs kept the hot anions from pairing. So fast a quench leaves more disorder than a real glass has, and the composition may really crystallise or unmix. VASP then calculated the cells in r²SCAN+rVV10 at one k-point, without spin. A cell counts as relaxed if no force is over 0.15 eV/Å. A learned potential proposes how the ions follow a strain or a field, and directions in which it slides are pinned. That can leave one cell's modulus a fifth too high. The moduli are Voigt's averages, an upper bound. Neighbours are counted within 1.32 times the cation's usual distance to its three nearest anions, and their means are over the cations. The mean bond length averages each kind of bond's median. The formation energy is from the elements' crystals and molecules, whose runs had their own cutoff and k-meshes, with no correction. The electrons' responses are plain r²SCAN's. The spectrum is of independent electrons on a finer mesh, with the empty bands raised by HSE06's shift. Tauc's line is fitted where α is 30,000 to 200,000 per cm, and no gap is given where it ends well below the cells' lowest transitions. The index is at 633 nm, from ε∞ in a finite field, with that spectrum's dispersion.", "check_against_measurements": {"summary": "Against measurements on dense films and bulk glasses of oxides and oxynitrides, this method's mean error, and its root-mean-square error in a change, were: density 1% low and 5% (45 cases); Young's modulus 18% low and 21% (29 cases); index 1% high and 3% (34 cases); dielectric constant κ 3% low and 37% (76 cases); Tauc gap 13% low and 23% (31 cases, and 1 with no value). Over amorphous materials of all sorts, they were 1% high and 2% for 50 bond lengths, and 1% high and 13% for 53 coordination numbers. No formation energy or thermal conductivity was compared.", "properties": {"density": {"bar": "met", "least_change_taken_as_resolved": "12%"}, "Young's modulus": {"bar": "missed, with an error in a change of 21% (23% among films), against a bar of 11% and 64% for predicting no change", "least_change_taken_as_resolved": "26%"}, "refractive index": {"bar": "missed, with an error in a change of 4.1% among films, against a bar of 3.5% and 19% for predicting no change", "least_change_taken_as_resolved": "7%"}, "dielectric constant κ": {"bar": "missed, with an error in a change of 37% (45% among films), against a bar of 15% and 90% for predicting no change", "least_change_taken_as_resolved": "45%"}, "Tauc gap": {"bar": "missed, with an error in a change of 23%, against a bar of 9% and 39% for predicting no change", "least_change_taken_as_resolved": "26%"}, "mean bond length": {"bar": "missed, with an error in a change of 2.7% among films, against a bar of 2% and 22% for predicting no change", "least_change_taken_as_resolved": "4%"}, "mean coordination number": {"bar": "missed, with an error in a change of 13% (15% among films), against a bar of 10% and 69% for predicting no change", "least_change_taken_as_resolved": "17%"}}}, "atoms_in_the_cell": {"O": 62, "Si": 25, "Sr": 2, "Zn": 10}, "density_g_per_cm3": 3.099, "youngs_modulus_gpa": 66.013, "mean_coordination": 4.189, "mean_bond_length_angstrom": 1.808, "formation_energy_ev_per_atom": -2.695, "static_dielectric_constant": 6.448, "refractive_index": 1.585, "tauc_gap_ev": 5.138, "bulk_modulus_gpa": 39.369, "shear_modulus_gpa": 27.042, "electronic_dielectric_constant": 2.478, "hse06_gap_between_levels_at_gamma_ev": 5.211, "failures": [], "structure_from_the_learned_potential": {"cubic_cell_side_angstrom": 11.144, "positions_angstrom": {"O": [[1.255, 2.288, 5.569], [5.476, 6.608, 1.651], [0.254, 2.597, 9.075], [8.008, 5.83, 1.453], [5.584, 4.175, 4.884], [6.223, 1.862, 7.418], [9.567, 9.366, 8.295], [7.417, 8.261, 2.451], [5.067, 2.045, 0.265], [5.108, 10.886, 10.217], [5.428, 1.82, 3.672], [5.997, 10.522, 2.651], [2.308, 4.547, 6.45], [0.411, 4.857, 3.827], [5.952, 6.359, 8.995], [2.023, 10.925, 5.447], [0.19, 11.049, 8.898], [0.941, 4.991, 1.343], [0.224, 8.002, 9.624], [3.128, 3.729, 0.599], [3.243, 3.347, 4.147], [8.098, 6.822, 7.448], [6.787, 6.171, 3.849], [9.705, 9.642, 10.971], [10.902, 0.321, 6.586], [4.062, 10.239, 7.235], [9.987, 3.517, 2.144], [2.777, 0.794, 10.913], [0.63, 6.471, 5.875], [0.088, 4.952, 7.905], [3.434, 7.997, 2.49], [6.105, 8.665, 7.937], [10.319, 9.132, 5.92], [4.584, 10.916, 4.847], [5.424, 8.502, 4.18], [4.025, 1.81, 8.923], [5.819, 6.442, 6.361], [3.068, 6.345, 0.426], [3.08, 8.704, 5.126], [4.134, 6.305, 4.422], [9.981, 1.18, 10.731], [2.048, 6.769, 8.01], [5.107, 3.889, 2.247], [1.07, 9.114, 7.411], [7.674, 9.787, 4.637], [1.108, 2.501, 2.452], [11.062, 0.479, 4.018], [9.409, 0.12, 1.891], [9.543, 6.625, 4.49], [5.472, 4.542, 10.81], [2.627, 9.016, 9.489], [4.547, 8.544, 0.153], [9.121, 1.359, 8.255], [0.667, 10.834, 0.822], [9.976, 4.606, 10.164], [3.66, 0.205, 2.291], [1.537, 4.765, 9.995], [0.642, 7.668, 3.668], [3.776, 2.396, 6.453], [8.825, 7.403, 10.059], [7.46, 4.261, 9.063], [4.962, 4.071, 8.197]], "Si": [[4.783, 2.531, 7.704], [3.956, 7.854, 4.006], [5.927, 4.782, 9.28], [0.165, 4.184, 9.354], [5.634, 5.804, 4.907], [4.142, 7.354, 1.126], [1.312, 5.638, 7.085], [4.847, 0.357, 3.359], [2.606, 3.168, 5.645], [6.691, 9.26, 3.515], [4.247, 1.102, 10.333], [2.18, 5.006, 0.309], [4.824, 3.32, 3.739], [6.979, 6.645, 2.293], [4.731, 3.568, 0.709], [10.777, 10.02, 7.357], [10.44, 1.275, 9.165], [6.507, 7.142, 7.67], [1.534, 8.166, 8.685], [10.21, 11.011, 0.527], [11.106, 6.349, 4.32], [9.81, 8.581, 9.748], [0.714, 0.764, 5.365], [3.44, 10.237, 5.799], [0.395, 3.946, 2.467]], "Sr": [[9.869, 9.365, 3.422], [6.65, 10.673, 6.731]], "Zn": [[4.555, 9.321, 9.044], [9.168, 7.568, 6.099], [8.738, 5.813, 9.115], [10.294, 1.621, 2.683], [1.618, 10.554, 10.224], [4.748, 10.23, 0.926], [9.24, 4.677, 0.793], [1.989, 1.046, 1.56], [1.067, 8.497, 5.411], [7.772, 2.568, 8.313]]}}, "structure_relaxed_by_dft": {"cubic_cell_side_angstrom": 11.058, "positions_angstrom": {"O": [[1.209, 2.311, 5.478], [5.384, 6.548, 1.631], [0.184, 2.553, 8.882], [7.895, 5.72, 1.391], [5.533, 4.164, 4.926], [6.157, 1.752, 7.421], [9.412, 9.352, 8.172], [7.381, 8.17, 2.405], [5.046, 2.042, 0.309], [5.134, 10.844, 10.16], [5.473, 1.809, 3.737], [6.15, 10.469, 2.812], [2.323, 4.529, 6.368], [0.436, 4.812, 3.789], [5.88, 6.352, 8.883], [2.011, 10.863, 5.36], [0.174, 10.914, 8.856], [0.901, 4.957, 1.29], [0.115, 7.893, 9.495], [3.142, 3.756, 0.669], [3.245, 3.299, 4.082], [8.01, 6.842, 7.26], [6.715, 6.12, 3.817], [9.56, 9.595, 10.844], [10.82, 0.38, 6.569], [3.801, 10.14, 7.341], [9.897, 3.489, 2.131], [2.764, 0.743, 10.915], [0.607, 6.445, 5.802], [0.07, 4.915, 7.792], [3.348, 7.985, 2.416], [6.074, 8.695, 7.879], [10.272, 9.123, 5.82], [4.609, 10.811, 4.946], [5.34, 8.409, 4.088], [3.929, 1.832, 8.908], [5.669, 6.508, 6.285], [3.006, 6.351, 0.34], [3.055, 8.64, 5.111], [4.034, 6.236, 4.318], [9.936, 1.21, 10.666], [2.034, 6.703, 7.956], [5.177, 3.866, 2.264], [1.06, 9.036, 7.372], [7.714, 9.333, 4.787], [1.113, 2.457, 2.415], [10.935, 0.464, 3.974], [9.222, 0.124, 1.871], [9.495, 6.669, 4.282], [5.451, 4.521, 10.7], [2.548, 8.877, 9.538], [4.583, 8.522, 0.132], [8.94, 1.217, 8.24], [0.602, 10.689, 0.911], [9.897, 4.58, 10.04], [3.764, 0.154, 2.355], [1.55, 4.639, 9.878], [0.754, 7.603, 3.582], [3.72, 2.323, 6.399], [8.621, 7.371, 9.916], [7.413, 4.268, 8.929], [4.932, 4.022, 8.084]], "Si": [[4.721, 2.459, 7.655], [3.857, 7.799, 3.935], [5.871, 4.775, 9.163], [0.156, 4.13, 9.225], [5.532, 5.791, 4.864], [4.085, 7.336, 1.074], [1.306, 5.606, 6.992], [4.92, 0.327, 3.47], [2.591, 3.14, 5.574], [6.698, 9.086, 3.571], [4.212, 1.105, 10.3], [2.163, 4.977, 0.277], [4.843, 3.294, 3.745], [6.9, 6.565, 2.246], [4.744, 3.574, 0.735], [10.708, 9.948, 7.277], [10.331, 1.222, 9.08], [6.43, 7.165, 7.572], [1.491, 8.079, 8.644], [10.076, 10.933, 0.537], [11.056, 6.322, 4.234], [9.642, 8.526, 9.625], [0.698, 0.777, 5.305], [3.407, 10.163, 5.837], [0.404, 3.9, 2.435]], "Sr": [[9.919, 9.232, 3.251], [7.213, 10.598, 7.025]], "Zn": [[4.498, 9.279, 9.015], [8.839, 7.708, 5.76], [8.689, 5.802, 8.922], [10.142, 1.616, 2.668], [1.59, 10.428, 10.228], [4.87, 10.179, 0.966], [9.182, 4.626, 0.745], [2.02, 0.952, 1.666], [1.069, 8.46, 5.357], [7.68, 2.551, 8.285]]}}, "run_times": ["melt and quench on the learned potential PET-MAD-S 1.6 (with VASP's single points, to correct its pressure), 6 runs (99 to 101 atoms): 4,803 to 6,194 s each on 4 vCPUs (Intel Xeon).", "r²SCAN+rVV10 relaxation in VASP, 6 runs (99 to 101 atoms): 1,002 to 2,477 s each on 16 vCPUs (AMD EPYC).", "r²SCAN response to a field in VASP, 4 runs (99 to 101 atoms): 720 to 2,359 s each on 16 vCPUs (AMD EPYC, Intel Xeon).", "r²SCAN+rVV10 force constants in VASP, 4 runs (99 to 101 atoms): 851 to 1,544 s each on 16 vCPUs (AMD EPYC).", "r²SCAN+rVV10 elastic constants in VASP, 6 runs (99 to 101 atoms): 1,642 to 2,959 s each on 16 vCPUs (AMD EPYC, Intel Xeon).", "HSE06 levels in VASP, 4 runs (99 to 101 atoms): 145 to 303 s each on 16 vCPUs (AMD EPYC, Intel Xeon).", "r²SCAN optical spectrum in VASP, 4 runs (99 to 101 atoms): 713 to 978 s each on 16 vCPUs (AMD EPYC).", "r²SCAN response to a field in VASP (again, by damped steps, as the Born charges had missed their sum rule), 2 runs (99 atoms): 2,012 to 2,390 s each on 16 vCPUs (AMD EPYC, Intel Xeon)."]}